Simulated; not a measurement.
{"formula": "RbSrPO4", "space_group": "P2_1/m", "property": "refractive index and optical absorption", "method": {"name": "r²SCAN by independent particles, moved to HSE06's gap, without excitons, local fields, phonons or spin–orbit coupling", "program": "dft", "known_error": "In our tests on 54 crystals with direct gaps over 1.2 eV, it missed the refractive index measured below the gap by 3% on average, while Abbe numbers were about a quarter too high, and absorption near the edge was often only half the measured."}, "notes": ["The onsets share the error of HSE06's gap. In our tests on 19 crystals other than halides to which it gave over 6 eV, HSE06 missed the measured gap, mostly an edge of absorption, by 0.65 eV on average, and was usually too narrow.", "The remaining notes are on the crystal's structure and ground state.", "The gap in r²SCAN is typically 20 to 30% too narrow, by our tests."], "caution": "The crystal's structure or ground state is in some doubt; see the notes after the results.", "structure": {"cell": {"a": 5.831, "b": 5.672, "c": 7.573, "beta": 105.69}, "sites": [["Rb", "2e", 0.2055, 0.25, 0.4373], ["Sr", "2e", 0.2698, 0.25, 0.9556], ["P", "2e", 0.7206, 0.25, 0.8197], ["O", "2e", 0.8685, 0.25, 0.0243], ["O", "2e", 0.891, 0.25, 0.6959], ["O", "4f", 0.4442, 0.5311, 0.213]], "relaxed_in": "r²SCAN", "starting_structure": "a calculated one from the Alexandria database"}, "values": {"refractive_index_at_long_wavelengths": 1.58, "electronic_permittivity": 2.49, "refractive_index_at_589_nm": 1.59, "refractive_index_at_589_nm_by_polarisation": {"along b": 1.58, "at 28° from c": 1.58, "at 12° from a": 1.6}, "birefringence_at_long_wavelengths": 0.02, "birefringence_at_589_nm": 0.021, "abbe_number": 72, "onset_of_direct_absorption_at_1_per_μm_eV": 7.54, "onset_above_band_gap_eV": 1.0, "onset_of_direct_absorption_at_10_per_μm_eV": 8.15, "direct_absorption_at_589_nm_per_μm": 0, "efficiency_of_an_ideal_solar_cell_0.5_μm_thick_by_direct_absorption_percent": 0.0}, "ground_state": {"method": "r²SCAN", "program": "dft", "energy_above_hull_meV_per_atom": 37, "magnetic_order": "none"}, "notes_on_the_results": {"notes": ["Every transition is moved up by 1.00 eV, which makes the least direct gap 6.56 eV, as in HSE06. That is also its band gap, to within 0.02 eV.", "The transition across r²SCAN's least direct gap, at Γ, is weak: its Kane energy 2|p|²/m is 0.07 eV, as a mean over polarisations. The first transition at that point whose mean Kane energy is 1 eV or more lies 1.24 eV higher.", "Direct absorption that is under 1 per μm, but can still matter in a thick piece, begins at the least direct gap of 6.56 eV.", "Some polarisation reaches 1 per μm at 7.30 eV, and at 7.82 eV all of them do, a spread of 0.52 eV. The first polarisation lies along b and the last perpendicular to the bc plane, 90° apart.", "Up to 14 eV, the mean ε₂, smoothed by 0.1 eV, has peaks of 2.6 at 11.2 eV and 2.1 at 13.1 eV.", "The remaining notes are on the crystal's structure and ground state.", "The crystal lies 37 meV per atom above another structure of this formula, one built by analogy with a form of KSrPO₄, in space group Pnma."]}, "run_times": {"this_property": ["HSE06 single point with band energies (14 atoms, 24 k-points, bands at 6 k-points): 15 s on 16 vCPUs (Intel Xeon).", "r²SCAN single point with independent-particle optics (14 atoms, 72 k-points, 36-point k-mesh for the optics, 111 bands, k·p interpolation between the k-points): 77 s on 4 vCPUs (Intel Xeon).", "r²SCAN single point with independent-particle optics (14 atoms, 72 k-points, 1 k-point for the optics, 43 empty bands): 30 s on 4 vCPUs (Intel Xeon).", "Together these used 11 vCPU-minutes."]}}